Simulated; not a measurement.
{"material": "amorphous SiO₂/largely crystalline HfO₂ with an oxide layer of 75% Lu and 25% Sc", "family": "dipole layers between amorphous silica and largely crystalline hafnia", "design": {"dopant": "Sc", "codopant": "Lu", "share": 75}, "added_cations_1e14_per_cm2": {"Lu": 5.44, "Sc": 1.81}, "method": "Learned potentials made this structure. NEP89 quenched the two films, and PET-MAD relaxed them, and then, with every mass set to 25 u, melted the middle of the stack at 5000 K, held it at 3200 K for 4.5 ps, cooled it to 1400 K in 9 ps and then to 100 K, and relaxed it. r²SCAN at 500 eV (PAW, Γ point, dipole correction) then relaxed it for up to 12 steps, towards 0.12 eV/Å. Atoms tagged 0 stayed where the potentials put them, and those tagged 2 moved as one body. The undoped stacks' and crystalline oxides' values were calculated beforehand in the DFT code, with the same PAW files. A threshold shift is the vacuum step of a blank, which is the same stack with a layer of HfO₂, less this stack's.", "check_against_measurements": "This method missed its check: for six elements, differences between mean shifts were 0.32 V off, where 0.25 was allowed and predicting no change gives 0.44. That supports a large change's direction, and not its size. The other quantities are unchecked. No measured shift was compared for Lu. Measured with Sc alone, in other stacks: −0.05 V for a whole film of its oxide, with fixed charge taken out (Adachi et al., ECS Transactions 11(4), 157, 2007).", "limits": "There is no silicon channel, gate metal or fixed charge, and the layer was put at the interface by hand. The potentials have no explicit long-range electrostatics. PET-MAD's energies favour large dipoles more than r²SCAN's do, so it probably exaggerates differences between layers. The slab's free faces can set its gap. The melt's height is fixed by an assumed volume for each oxide, which the added thickness mostly repeats.", "note": "This is one small glass. Its step scatters from glass to glass by 0.6 to 1.2 V, depending on the layer, so only the mean of many is a prediction. A state's shares are as the DFT code divides it among the atoms, and another division would give other shares.", "zero_of_the_shifts": "The blank only adds HfO₂ to HfO₂, which should shift nothing, yet its vacuum step lies 0.26 ± 0.05 V from that of the stack with no layer, for an unknown cause. So the zero of these shifts is unsure by about that much, and those from the blank were mostly more negative than the measured ones. This layer's mean shift is negative from the blank and positive from the stack with no layer, so the calculation doesn't show which way it moves a threshold.", "threshold_shift_of_all_cells_V": {"mean": -0.256, "standard_error": 0.078, "cells": 124, "mean_from_the_stack_with_no_layer": 0.012}, "r2SCAN": {"vacuum_step_hafnia_less_silica_eV": 0.967, "slab_gap_eV": 2.199, "highest_filled_state_shares": {"Si": 0.0, "O": 0.92, "Hf": 0.02, "Sc": 0.01, "Lu": 0.05}, "lowest_empty_state_shares": {"Si": 0.46, "O": 0.54, "Hf": 0.0, "Sc": 0.0, "Lu": 0.0}, "threshold_shift_V": -2.593, "largest_force_left_eV_per_angstrom": 0.167, "dopants": {"Lu": {"effective_coordination_number": 5.98, "oxygen_bond_angstrom": 2.27, "share_of_its_oxygens_on_Si": 0.58, "share_of_its_oxygens_on_Hf": 0.5}, "Sc": {"effective_coordination_number": 5.32, "oxygen_bond_angstrom": 2.104, "share_of_its_oxygens_on_Si": 0.42, "share_of_its_oxygens_on_Hf": 0.58}}, "Si_O_Si_bridges": 40, "oxygens_on_one_Si": 15, "O_O_bonds": 0}, "structure_from_the_learned_potentials": {"cell_angstrom": [10.5, 10.5, 29.0], "elements": "Si Si O O Si O O Si O Si Si Si O O O O Si Si O O O O Si O O O O O Si O Si O O O O O Si O Si O Si O O O O O O O O O Si O Si Si Si Si O Si O O O O O Si Si O O O O O O Si O O O O O O Hf O O O O O Hf O O Hf O Hf O O Hf O O O Hf Hf O Hf Hf O O Hf O O O O Hf Hf O Hf Hf Hf O O O O Hf O O O O O O O Hf O Hf Hf O O Hf O O O O Hf Hf Hf O Hf O O O Sc Sc O O O O O O Lu O Lu O Lu Lu O Lu O Lu O", "tags": "10011110111001011101001010100101101010011100011111101000111000010011101011221221211222222111112112122221121222212121111222111111212221212121112211111111111111111111", "positions_angstrom": [[9.198, 4.069, 13.422], [10.06, 7.42, 6.272], [2.42, 7.739, 7.41], [3.53, 8.299, 9.784], [4.977, 7.922, 15.45], [1.553, 10.005, 13.23], [8.134, 2.09, 9.679], [6.4, 3.985, 6.818], [6.302, 0.412, 10.804], [4.302, 7.569, 11.005], [8.634, 10.098, 13.348], [7.18, 6.887, 5.966], [9.618, 8.591, 7.324], [6.491, 7.602, 14.879], [2.889, 2.609, 8.334], [9.641, 10.379, 12.077], [10.483, 4.312, 10.619], [7.792, 3.714, 9.526], [6.654, 5.325, 5.876], [10.161, 3.732, 12.105], [2.307, 5.9, 5.614], [6.117, 7.909, 5.235], [5.282, 4.898, 10.957], [0.992, 3.598, 6.808], [4.12, 4.212, 10.002], [8.722, 7.001, 5.406], [9.235, 7.587, 16.448], [6.251, 1.048, 8.382], [8.091, 9.01, 7.688], [0.644, 8.152, 11.532], [3.432, 8.661, 8.26], [1.296, 10.436, 10.597], [9.129, 8.685, 13.976], [0.709, 1.144, 8.256], [9.067, 4.614, 9.918], [4.889, 4.062, 7.388], [0.638, 9.715, 11.992], [2.571, 5.163, 8.089], [4.986, 8.916, 5.86], [2.928, 2.803, 13.152], [1.618, 0.211, 9.126], [3.335, 1.156, 15.024], [0.806, 8.001, 5.368], [0.138, 6.085, 7.033], [6.625, 2.439, 6.237], [4.473, 0.538, 12.657], [4.614, 9.527, 15.467], [8.935, 5.666, 13.682], [0.717, 3.308, 9.545], [6.613, 4.086, 10.549], [1.392, 6.743, 11.847], [2.778, 10.134, 8.253], [4.083, 1.795, 13.667], [1.266, 2.675, 8.143], [3.678, 4.028, 8.454], [6.469, 0.862, 6.757], [5.321, 6.462, 10.428], [5.71, 10.168, 12.112], [5.104, 5.015, 12.558], [7.447, 4.266, 8.017], [7.717, 10.283, 6.701], [4.834, 8.659, 7.466], [3.55, 8.438, 5.173], [7.268, 0.686, 9.571], [1.484, 5.181, 6.863], [7.299, 7.582, 7.451], [0.88, 5.655, 10.756], [8.03, 9.767, 9.156], [8.564, 0.571, 14.634], [5.354, 0.035, 5.832], [5.136, 7.604, 17.046], [2.321, 7.546, 5.795], [0.131, 5.488, 15.982], [7.938, 0.528, 20.177], [3.669, 4.312, 23.776], [6.114, 7.806, 23.823], [4.708, 4.692, 18.745], [6.434, 6.054, 22.011], [7.551, 0.806, 22.291], [7.627, 4.398, 16.152], [3.713, 6.051, 21.815], [3.71, 7.387, 14.584], [7.895, 9.418, 18.09], [8.968, 9.554, 21.814], [7.552, 4.305, 22.297], [8.922, 7.806, 23.772], [3.668, 0.807, 23.766], [2.303, 7.803, 22.293], [6.109, 0.801, 23.816], [3.766, 4.283, 16.812], [2.816, 0.87, 20.08], [10.105, 7.625, 19.176], [7.014, 0.932, 18.514], [9.909, 5.128, 18.401], [8.916, 0.808, 23.768], [2.957, 10.051, 17.715], [6.326, 8.001, 18.576], [10.216, 6.054, 23.4], [5.753, 2.319, 19.305], [2.303, 4.305, 22.297], [4.968, 9.552, 23.395], [6.433, 2.556, 22.009], [1.188, 9.554, 22.013], [3.821, 2.692, 19.719], [5.472, 2.37, 14.172], [6.113, 4.301, 23.827], [2.442, 5.912, 17.848], [8.962, 2.559, 21.815], [4.965, 6.052, 23.403], [2.299, 0.806, 22.296], [3.712, 2.562, 21.816], [9.638, 3.971, 16.75], [7.554, 7.804, 22.297], [9.236, 9.424, 19.712], [1.184, 6.053, 22.006], [8.073, 2.537, 17.748], [4.802, 7.648, 19.757], [7.711, 7.851, 20.206], [6.666, 4.069, 18.183], [8.92, 4.312, 23.773], [3.716, 9.552, 21.81], [1.182, 2.554, 22.006], [3.108, 2.354, 17.841], [1.069, 0.401, 15.974], [2.362, 7.867, 20.091], [4.825, 5.195, 15.409], [0.511, 6.842, 17.443], [7.175, 6.151, 18.298], [10.215, 9.553, 23.402], [8.694, 6.045, 19.693], [0.864, 7.802, 23.823], [0.859, 0.806, 23.824], [4.965, 2.554, 23.402], [7.598, 4.378, 20.079], [0.863, 4.302, 23.823], [2.616, 4.281, 20.208], [3.672, 7.805, 23.765], [3.591, 9.479, 19.596], [10.214, 2.555, 23.4], [3.383, 6.115, 19.62], [0.115, 0.076, 18.981], [1.396, 0.975, 17.811], [6.439, 9.553, 22.003], [8.962, 6.056, 21.814], [5.388, 10.052, 18.805], [4.538, 0.704, 16.646], [10.17, 7.028, 14.671], [5.408, 2.984, 16.815], [1.22, 6.252, 13.357], [1.217, 7.906, 15.921], [9.918, 3.271, 14.671], [7.685, 3.529, 13.438], [3.049, 6.844, 11.768], [7.942, 9.103, 15.833], [0.547, 2.652, 17.055], [2.414, 9.399, 15.095], [6.564, 0.509, 16.506], [3.281, 5.314, 13.852], [7.191, 2.265, 15.285], [7.046, 9.945, 12.98], [6.709, 5.381, 14.332], [2.42, 4.053, 15.416], [1.374, 2.285, 14.837], [5.089, 8.689, 11.823]]}, "structure_after_r2SCAN": {"cell_angstrom": [10.5, 10.5, 29.0], "elements": "Si Si O O Si O O Si O Si Si Si O O O O Si Si O O O O Si O O O O O Si O Si O O O O O Si O Si O Si O O O O O O O O O Si O Si Si Si Si O Si O O O O O Si Si O O O O O O Si O O O O O O Hf O O O O O Hf O O Hf O Hf O O Hf O O O Hf Hf O Hf Hf O O Hf O O O O Hf Hf O Hf Hf Hf O O O O Hf O O O O O O O Hf O Hf Hf O O Hf O O O O Hf Hf Hf O Hf O O O Sc Sc O O O O O O Lu O Lu O Lu Lu O Lu O Lu O", "tags": "10011110111001011101001010100101101010011100011111101000111000010011101011221221211222222111112112122221121222212121111222111111212221212121112211111111111111111111", "positions_angstrom": [[9.388, 3.529, 13.41], [10.06, 7.42, 6.272], [2.42, 7.739, 7.41], [3.607, 8.194, 9.741], [5.254, 7.451, 15.231], [1.789, 9.866, 13.26], [8.209, 2.067, 9.576], [6.4, 3.985, 6.818], [6.446, 0.397, 10.836], [4.393, 7.472, 10.971], [8.804, 9.667, 13.441], [7.18, 6.887, 5.966], [9.618, 8.591, 7.324], [6.571, 6.948, 14.423], [2.889, 2.609, 8.334], [9.824, 10.143, 12.241], [10.508, 4.22, 10.65], [7.824, 3.683, 9.519], [6.654, 5.325, 5.876], [10.316, 3.42, 12.032], [2.307, 5.9, 5.614], [6.117, 7.909, 5.235], [5.291, 4.76, 10.968], [0.992, 3.598, 6.808], [4.103, 4.167, 9.994], [8.722, 7.001, 5.406], [9.316, 6.985, 16.429], [6.251, 1.048, 8.382], [8.091, 9.01, 7.688], [0.83, 8.002, 11.595], [3.432, 8.661, 8.26], [1.326, 10.33, 10.601], [9.238, 8.19, 13.939], [0.709, 1.144, 8.256], [9.071, 4.582, 9.994], [4.889, 4.062, 7.388], [0.824, 9.557, 12.053], [2.571, 5.163, 8.089], [4.986, 8.916, 5.86], [3.091, 2.499, 13.192], [1.594, 0.18, 9.134], [3.706, 0.876, 15.083], [0.806, 8.001, 5.368], [0.138, 6.085, 7.033], [6.625, 2.439, 6.237], [4.776, 0.396, 12.751], [4.785, 9.038, 15.235], [9.028, 5.092, 13.712], [0.706, 3.3, 9.503], [6.602, 3.934, 10.515], [1.541, 6.569, 11.89], [2.778, 10.134, 8.253], [4.338, 1.622, 13.741], [1.266, 2.675, 8.143], [3.678, 4.028, 8.454], [6.469, 0.862, 6.757], [5.41, 6.325, 10.471], [5.926, 10.019, 12.099], [5.091, 4.712, 12.552], [7.447, 4.266, 8.017], [7.717, 10.283, 6.701], [4.834, 8.659, 7.466], [3.55, 8.438, 5.173], [7.313, 0.688, 9.553], [1.484, 5.181, 6.863], [7.299, 7.582, 7.451], [0.93, 5.539, 10.794], [8.055, 9.761, 9.136], [8.713, 0.021, 14.8], [5.354, 0.035, 5.832], [5.972, 7.427, 16.742], [2.321, 7.546, 5.795], [0.298, 4.922, 15.943], [8.248, -0.121, 20.203], [3.981, 3.611, 23.798], [6.426, 7.105, 23.845], [4.918, 4.024, 18.764], [6.746, 5.353, 22.033], [7.863, 0.105, 22.313], [7.844, 3.743, 16.128], [4.025, 5.35, 21.837], [3.842, 6.852, 14.706], [8.197, 8.839, 18.106], [9.28, 8.853, 21.836], [7.863, 3.604, 22.319], [9.234, 7.105, 23.794], [3.98, 0.106, 23.788], [2.614, 7.102, 22.315], [6.421, 0.101, 23.838], [3.965, 3.626, 16.857], [3.086, 0.187, 20.103], [10.348, 6.96, 19.158], [7.275, 0.276, 18.562], [10.128, 4.476, 18.361], [9.227, 0.107, 23.79], [3.264, 9.404, 17.728], [6.665, 7.378, 18.592], [10.528, 5.353, 23.422], [6.008, 1.673, 19.325], [2.614, 3.604, 22.319], [5.279, 8.851, 23.417], [6.745, 1.855, 22.031], [1.5, 8.854, 22.035], [4.082, 2.005, 19.762], [5.653, 2.418, 14.174], [6.425, 3.6, 23.849], [2.629, 5.29, 17.872], [9.273, 1.858, 21.837], [5.277, 5.352, 23.425], [2.611, 0.105, 22.318], [4.024, 1.861, 21.839], [9.851, 3.351, 16.71], [7.866, 7.103, 22.319], [9.526, 8.777, 19.73], [1.495, 5.352, 22.028], [8.28, 1.888, 17.725], [4.977, 6.91, 19.461], [7.99, 7.185, 20.217], [6.893, 3.416, 18.224], [9.232, 3.611, 23.795], [4.027, 8.851, 21.833], [1.494, 1.854, 22.028], [3.332, 1.692, 17.886], [1.437, -0.205, 15.99], [2.629, 7.19, 20.153], [4.948, 4.688, 15.529], [0.73, 6.206, 17.421], [7.398, 5.476, 18.342], [10.526, 8.852, 23.424], [8.954, 5.361, 19.707], [1.176, 7.101, 23.845], [1.17, 0.105, 23.846], [5.276, 1.854, 23.424], [7.885, 3.69, 20.089], [1.174, 3.601, 23.845], [2.857, 3.568, 20.226], [3.983, 7.104, 23.787], [3.86, 8.798, 19.608], [10.525, 1.854, 23.422], [3.57, 5.422, 19.643], [0.435, -0.61, 19.011], [1.658, 0.359, 17.842], [6.75, 8.852, 22.025], [9.273, 5.355, 21.836], [5.7, 9.369, 18.984], [4.715, 0.104, 16.67], [10.206, 6.484, 14.696], [5.624, 2.349, 16.836], [1.389, 5.985, 13.368], [1.332, 7.358, 15.933], [10.203, 2.741, 14.597], [7.943, 2.85, 13.378], [3.168, 6.746, 11.743], [7.965, 8.451, 15.85], [0.712, 1.973, 17.041], [2.588, 8.77, 15.038], [6.7, -0.099, 16.555], [3.321, 4.818, 13.999], [7.324, 1.699, 15.355], [7.26, 9.655, 12.904], [6.75, 4.644, 14.255], [2.553, 3.488, 15.521], [1.591, 1.659, 14.842], [5.207, 8.622, 11.7]]}, "run_times": ["melt and quench of 2 cells with the learned potential PET-MAD, 64 runs (164 atoms): 2,024 to 5,140 s each on 4 vCPUs (AMD EPYC, Intel Xeon).", "r²SCAN relaxation, 128 runs (164 atoms): 130 to 1,020 s each on 16 vCPUs (AMD EPYC, Intel Xeon).", "HSE06 single point, 4 runs (164 atoms): 425 to 596 s each on 16 vCPUs (AMD EPYC)."]}